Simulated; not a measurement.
{"formula": "V2Pd9Cu", "space_group": "P4/mmm", "property": "magnetic ground state among collinear orders", "method": {"name": "r²SCAN", "program": "dft", "known_error": "On metals of V to Ni other than oxides and halides in our tests, it told rightly whether a magnet has a net moment or is an antiferromagnet in 82 of 96, made strong magnets' net moments 14% too large on average, and gave moments to 13 of 22 that have no magnetic order. Its competing phases and elements may have used any of our builds. Put on one zero, their energies agreed within 0.13 meV per atom in nine of ten, but about one magnetic run in fifty ended in another state."}, "notes": ["The moments are spins alone, and a site's is that within a sphere whose radius is about 0.4 of its atom's shortest bond.", "Plain r²SCAN's moments in the antiferromagnetic metals that we tested were about right where the measured ones are large, but 1 to 2 μB too high where those are about 2 μB or less. Plain r²SCAN also gives moments, small or large, to many metals that have no magnetic order."], "caution": "Some of these results are doubtful; see the notes after them.", "structure": {"cell": {"a": 3.851, "c": 11.647}, "sites": [["V", "2g", 0, 0, 0.3263], ["Pd", "1c", 0.5, 0.5, 0], ["Pd", "2e", 0, 0.5, 0.5], ["Pd", "2h", 0.5, 0.5, 0.3348], ["Pd", "4i", 0, 0.5, 0.1688], ["Cu", "1a", 0, 0, 0]], "relaxed_in": "r²SCAN", "starting_structure": "a calculated one from the Alexandria database"}, "values": {"magnetic_order": "antiferromagnetic", "kind_of_order_is_decided_in_this_method": true, "net_moment_μB_per_formula_unit": 0.0, "site_moments_μB": {"V": [1.61, -1.61]}, "list_of_orders": [{"order": "the ground state's order (spins opposed in all of the V–V pairs at 3.85 Å, all at 4.05 Å and all at 7.60 Å)", "energy_meV_per_magnetic_atom": -40}, {"order": "spins opposed in all of the V–V pairs at 3.85 Å, all at 4.05 Å and none at 7.60 Å", "energy_meV_per_magnetic_atom": -36}, {"order": "spins opposed in all of the V–V pairs at 3.85 Å, none at 4.05 Å and none at 7.60 Å", "energy_meV_per_magnetic_atom": -25}, {"order": "spins opposed in all of the V–V pairs at 3.85 Å, none at 4.05 Å and all at 7.60 Å", "energy_meV_per_magnetic_atom": -24}, {"order": "parallel spins", "energy_meV_per_magnetic_atom": 0}]}, "ground_state": {"method": "r²SCAN", "program": "dft", "energy_above_hull_meV_per_atom": 6}, "notes_on_the_results": {"notes": ["By their coarse meshes of k-points, the list's energies can be several meV off.", "Spins are opposed in all of the V–V pairs at 3.85 Å and in all at 4.05 Å.", "This is the lowest state found from 13 collinear starts. The list's distances and energies, per V, are from rougher runs with fewer k-points, on the structure relaxed from parallel spins. With the full k-points, and relaxed only where that promised a gain, this state lies 43 meV per V below parallel spins. Relaxing this order promised next to no gain, so its structure is the one to which the parallel start relaxed. The list leaves out further states, from −15.5 up."]}}